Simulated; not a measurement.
{"formula": "CsSi", "space_group": "P-43n", "property": "refractive index and optical absorption", "method": {"name": "r²SCAN by independent particles, moved to HSE06's gap, without excitons, local fields, phonons or spin–orbit coupling", "program": "our DFT code", "known_error": "In our tests on 54 crystals with direct gaps over 1.2 eV, it missed the refractive index measured below the gap by 3% on average, while Abbe numbers were about a quarter too high, and absorption near the edge was often only half the measured."}, "notes": ["The onsets share the error of HSE06's gap. In our tests on 150 semiconductors to which it gave 1 to 4 eV, HSE06 missed the measured gap by 0.3 eV on average, and was up to about 1 eV too narrow in ionic ones.", "The remaining notes are on the crystal's structure and ground state.", "The gap in r²SCAN is typically 20 to 30% too narrow, by our tests."], "caution": "Some of these results are doubtful; see the notes after them.", "structure": {"cell": {"a": 13.621}, "sites": [["Cs", "8e", 0.1666, 0.1666, 0.1666], ["Cs", "24i", 0.0661, 0.1416, 0.6628], ["Si", "8e", 0.4373, 0.4373, 0.4373], ["Si", "24i", 0.0587, 0.4329, 0.6882]], "relaxed_in": "r²SCAN", "starting_structure": "a measured one from the Crystallography Open Database"}, "values": {"refractive_index_at_long_wavelengths": 2.56, "electronic_permittivity": 6.58, "refractive_index_at_589_nm": 3.17, "abbe_number": null, "onset_of_direct_absorption_at_1_per_μm_eV": 2.18, "onset_above_band_gap_eV": 0.04, "onset_of_direct_absorption_at_10_per_μm_eV": 2.52, "direct_absorption_at_589_nm_per_μm": 0, "efficiency_of_an_ideal_solar_cell_0.5_μm_thick_by_direct_absorption_percent": 19.0}, "ground_state": {"method": "r²SCAN", "program": "our DFT code", "energy_above_hull_meV_per_atom": 0, "magnetic_order": "none"}, "notes_on_the_results": {"notes": ["Every transition is moved up by 0.25 eV, which makes the least direct gap 2.13 eV, as in HSE06. That is also its band gap.", "The transition across r²SCAN's least direct gap, at M, is weak: its Kane energy 2|p|²/m is 0.13 eV, as a mean over polarisations. The first transition at that point whose mean Kane energy is 1 eV or more lies 0.37 eV higher.", "Up to 9 eV, the mean ε₂, smoothed by 0.1 eV, has a peak of 13 at 3.3 eV.", "The index rises by 0.7240 from 656 to 486 nm, for an Abbe number of 3.0, which doesn't count, since the crystal absorbs at or near those wavelengths.", "Sunlight (AM1.5G) offers 11.8 mA/cm² above the band gap of 2.13 eV, of which a film 500 nm thick on a mirror, with no reflection at its front, absorbs 11.2. With only the radiative loss of a perfect absorber with that gap, a film's efficiency would be 19.0%.", "The remaining notes are on the crystal's structure and ground state.", "Only estimates put some other structures of this formula higher, so one may still be lower. They rest on stored DFT results in VASP's r²SCAN, shifted by a fit to the scale of our DFT code's r²SCAN. Only the shift depends on structures that a learned potential relaxed."]}, "run_times": {"this_property": ["Our DFT code, HSE06 single point (64 atoms, 4 k-points): 25 s on 32 vCPUs (AMD EPYC).", "Our DFT code, r²SCAN single point with independent-particle optics (64 atoms, 2×2×2 k-mesh, 626 bands, k·p interpolation between the k-points): 2.2 min on 16 vCPUs (AMD EPYC).", "Our DFT code, r²SCAN single point with independent-particle optics (64 atoms, 2×2×2 k-mesh, 1 k-point for the optics, 135 empty bands): 65 s on 16 vCPUs (AMD EPYC).", "Together these used 66 vCPU-minutes."]}}